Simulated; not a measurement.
{"subject": "Diffusion of one Zr adatom on monolayer MoS₂", "series": ["Adatoms on monolayer MoS₂, in which the adatom changes", "Zr adatoms on free-standing monolayers, in which the monolayer changes"], "substrate": "The cell has Mo₁₆S₃₂ and one adatom, in 12.69 × 12.69 Å at 60°, and is 18.6 Å high. The sheet is free-standing, with no atom held, and its unstrained r²SCAN+rVV10 lattice constant is 3.172 Å. The clean slab was relaxed in each semilocal method, also from one random shake, which found nothing lower by over 0.02 eV.", "method": {"r²SCAN+rVV10": "Plane-wave PAW in the DFT code, with a cutoff of 450 eV (the middle of a smooth one), 2 × 2 k-points centred on Γ, Gaussian smearing of 0.01 eV extrapolated to zero, and a dipole correction. Spin is collinear, with a free moment. Each site and saddle is converged to 0.03 eV/Å on DFT's own forces, and each saddle's DFT curvature along its path is negative or nearly zero, unless a doubt says otherwise. Forces had an SCF tolerance of 1e-6 eV an atom, which is looser than the default. Each energy had the default, and the program's search for lower electronic states.", "rev-vdW-DF2": "Converged in the same way at its own lattice constant (-0.1%), with a cutoff of 420 eV. r²SCAN+rVV10's points didn't give its barriers, so it had a search of its own, from those paths.", "PBEsol": "Converged in the same way at its own lattice constant (-1.0%), with a cutoff of 420 eV. r²SCAN+rVV10's points didn't give its barriers, so it had a search of its own, from those paths.", "HSE06+D3(BJ)": "Single points on r²SCAN+rVV10's structures, at 420 eV, with the search for lower electronic states. D3 has its published weights, under which its coefficients can jump along a path, so the barriers are HSE06's without it. Only each route's highest saddle was repeated.", "search": "The learned potential PET-MAD-S v1.6.0, corrected to this case's 26 r²SCAN+rVV10 points, proposed the structures. From 6 unlike places it found 3 sites and traced 3 paths between sites. Exchange with the surface's atoms isn't covered. Every energy here is DFT's, but which sites a saddle joins, and the stability of each point in other directions, rest on that corrected potential.", "left_out": "The energies have no zero-point or thermal part, and no spin–orbit coupling. The cell is neutral, and the surface has no defects but those named."}, "known_errors": ["Against 87 measured barriers on flat faces, mostly of metals, r²SCAN+rVV10's median error is 26% (0.08 eV), more often too high than too low, which misses our mark of 20%. Between cases that share an adatom or a substrate and differ by over 0.1 eV, it has the right order in 169 of 186 pairs, with a mean error of 47% of the mean difference. The measurements have errors too, and those of different laboratories sometimes differ severalfold. Only 9 of them aren't on metals (Ge(001), Si(001), TiO2(110), graphene), and there the median error is 31% (0.09 eV), or 26% in PBEsol.", "Against 26 measured adsorption energies of metal atoms, nearly all on metals, r²SCAN+rVV10's median error is 26% (0.53 eV; always guessing the measured median gives 15%), and it binds too strongly in 21. That misses our mark of 10%.", "A harder search from other starts, begun on another potential, was made for 10 random cases of this sort. It changed 1 of 8 barriers by over 0.03 eV (+0.03 eV), and 1 more had a value in only one of the searches. Rearranged structures are only met by chance, and it met one over 0.1 eV below the usual search's lowest in none of those cases. In one its lowest site was 0.4 eV (15%) higher.", "In 5 random cases on sheets, a wider cell changed barriers by a mean of 0.01 eV (2% of their mean size) and at most 0.02 eV, and adsorption energies by a mean of 0.03 eV (1% of their mean size) and at most 0.08 eV. In 1 case the larger cell gave no barrier."], "meanings": "An adsorption energy is from the clean slab and the free atom, and is negative where the atom binds. A barrier for hopping is the highest saddle on the lowest route that was found from the adatom's lowest site to a copy of it, less that site's energy. A structure counts as rearranged, and not as a site, if an atom of the slab has left its place, or if the adatom lies over 2 Å below where it would touch the slab from above (by covalent radii).", "doubts": ["Some of these results are doubtful; see the notes after them."], "energies_eV": {"barrier for hopping, in the easiest direction": {"r²SCAN+rVV10": 0.66, "rev-vdW-DF2": 0.659, "PBEsol": 0.667, "HSE06": 0.663}, "adsorption energy": {"r²SCAN+rVV10": -2.912, "rev-vdW-DF2": -3.357, "PBEsol": -3.685, "HSE06+D3(BJ)": -3.278}, "adsorption energy in the rearranged structure": {"r²SCAN+rVV10": -4.212}}, "agreement_between_methods": ["The barrier for hopping spans 0.008 eV among these 4 methods, or 1% of their mean size.", "The adsorption energy spans 0.773 eV among these 4 methods, or 23% of their mean size.", "They agree on the sign of each energy that more than one of them gives."], "routes_in_r²SCAN+rVV10": {"barrier for hopping, in the easiest direction": "Routes of this height span the whole plane. On the corrected potential one of them has 2 moves, of 1.9 and 1.9 Å, and advances by (-1.6, 2.8) Å."}, "sites_and_saddles_in_r²SCAN+rVV10": {"lowest site": {"place": "a hexagon's centre", "nearest_neighbours_A": "2 S at 2.30, 1 S at 2.31", "height_over_the_clean_slab's_outermost_atom_A": 1.24, "most_displaced_atom_of_the_slab": "S, by 0.28 Å", "adatom's_Bader_charge_e": 1.6, "adatom's_Hirshfeld_moment_muB": 0.0, "highest_filled_and_lowest_empty_level_at_the_sampled_k_points_from_the_vacuum_eV": {"r²SCAN+rVV10": [-4.14, -3.58], "HSE06+D3(BJ)": [-4.28, -3.35]}, "atoms_around_the_adatom_A": "Zr 0.00 0.00 0.00; S 0.00 2.05 -1.06; S -1.77 -1.02 -1.06; S 1.77 -1.02 -1.06; Mo -1.55 0.90 -2.74; Mo 1.55 0.89 -2.74; Mo 0.00 -1.79 -2.74; S -3.19 1.84 -1.25; S 3.19 1.84 -1.25; S 0.00 -3.68 -1.25"}, "saddle of the hop": {"energy_over_the_lowest_site_eV": 0.66, "place": "0.7 Å from a hexagon's centre", "nearest_neighbours_A": "1 S at 2.33, 1 S at 2.34, 1 S at 2.79, 1 S at 3.22, 1 Mo at 3.26", "height_over_the_clean_slab's_outermost_atom_A": 1.52, "most_displaced_atom_of_the_slab": "S, by 0.25 Å", "adatom's_Bader_charge_e": 1.32, "adatom's_Hirshfeld_moment_muB": 1.4, "cell's_moment_muB": 2.0, "highest_filled_and_lowest_empty_level_at_the_sampled_k_points_from_the_vacuum_eV": {"r²SCAN+rVV10": [-4.0, -3.66], "HSE06+D3(BJ)": [-4.08, -3.36]}, "adatom's_rough_share_of_the_motion_along_the_path": 0.87, "atoms_around_the_adatom_A": "Zr 0.00 0.00 0.00; S 1.83 -0.19 -1.44; S -1.82 -0.20 -1.46; S 0.00 2.38 -1.46; S 0.00 -2.85 -1.50; Mo -0.01 -1.02 -3.10; Mo 1.66 1.58 -3.08; Mo -1.67 1.58 -3.08"}, "other site 1": {"energy_over_the_lowest_site_eV": 0.096, "place": "the site above Mo", "nearest_neighbours_A": "3 S at 2.41, 1 Mo at 3.13", "height_over_the_clean_slab's_outermost_atom_A": 1.55, "most_displaced_atom_of_the_slab": "S, by 0.12 Å", "adatom's_Bader_charge_e": 1.37, "adatom's_Hirshfeld_moment_muB": 1.67, "cell's_moment_muB": 4.0, "highest_filled_and_lowest_empty_level_at_the_sampled_k_points_from_the_vacuum_eV": {"r²SCAN+rVV10": [-3.72, -3.47]}, "atoms_around_the_adatom_A": "Zr 0.00 0.00 0.00; S -1.65 0.96 -1.47; S 0.00 -1.91 -1.47; S 1.66 0.96 -1.46; Mo 0.00 0.00 -3.13; S -3.17 -1.83 -1.55; S 0.00 3.67 -1.55; S 3.18 -1.84 -1.55"}, "rearranged structure": {"energy_over_the_lowest_site_eV": -1.3, "nearest_neighbours_A": "1 S at 2.23, 2 S at 2.70, 2 Mo at 2.93", "height_over_the_clean_slab's_outermost_atom_A": 0.69, "most_displaced_atom_of_the_slab": "S, by 2.69 Å, with its neighbours 1 Zr at 2.23 Å", "adatom's_Bader_charge_e": 1.8, "adatom's_Hirshfeld_moment_muB": 0.31, "cell's_moment_muB": 2.0, "highest_filled_and_lowest_empty_level_at_the_sampled_k_points_from_the_vacuum_eV": {"r²SCAN+rVV10": [-5.87, -5.48]}, "atoms_around_the_adatom_A": "Zr 0.00 0.00 0.00; S 0.92 -0.53 1.96; S -2.58 -0.29 -0.75; S -1.04 2.38 -0.75; Mo -1.08 -1.21 -2.44; Mo 0.51 1.54 -2.44; S -1.01 -2.95 -0.77; S 2.05 2.36 -0.77; Mo 2.06 -1.18 -2.35; S 2.06 -2.97 -0.75; S 3.60 -0.29 -0.75; Mo -2.65 1.53 -2.33; S 0.51 -0.29 -3.96"}}, "in_the_other_searches": {"rev-vdW-DF2": {"lowest site": {"place": "a hexagon's centre", "nearest_neighbours_A": "3 S at 2.31", "size_of_the_adatom's_moment_muB": 0.0}, "saddle of the easiest hop": {"nearest_neighbours_A": "1 S at 2.27, 1 S at 2.38, 1 S at 2.69, 1 S at 2.98, 1 Mo at 3.03", "size_of_the_adatom's_moment_muB": 0.78}}, "PBEsol": {"lowest site": {"place": "a hexagon's centre", "nearest_neighbours_A": "3 S at 2.29", "size_of_the_adatom's_moment_muB": 0.0}, "saddle of the easiest hop": {"nearest_neighbours_A": "1 S at 2.25, 1 S at 2.35, 1 S at 2.63, 1 S at 3.00, 1 Mo at 3.02", "size_of_the_adatom's_moment_muB": 0.77}}}, "clean_surface": {"band_edges_on_a_Γ_centred_3x3_mesh_from_the_vacuum_eV": {"r²SCAN+rVV10": [-6.16, -4.39], "HSE06+D3(BJ)": [-6.38, -4.23]}, "the_same_at_the_k_points_of_the_adatom's_runs,_which_can_miss_the_edges": {"r²SCAN+rVV10": [-6.16, -4.21], "HSE06+D3(BJ)": [-6.42, -4.01]}}, "free_atom": {"moment_muB": {"r²SCAN+rVV10": 4.0, "rev-vdW-DF2": 2.0, "PBEsol": 4.0, "HSE06+D3(BJ)": 4.0}, "note": "Each is that method's lowest state, while the real atom has 2 unpaired electrons (by ASE's table)."}, "notes_on_the_results": {"doubts": ["The search met a structure in which the atom has gone beneath the surface, or displaced or reacted with its atoms, and which is 1.30 eV lower in r²SCAN+rVV10, 1.22 eV lower in rev-vdW-DF2 and 1.13 eV lower in PBEsol. So any barriers are those of a metastable adatom, and the barrier to that structure, which wasn't calculated, may be lower.", "In r²SCAN+rVV10 and PBEsol a path between sites that is lower than the hop leads down into a rearranged structure, on the corrected potential. It wasn't counted as a hop, so the atom may well sink or react before it hops, and no rates are given.", "In r²SCAN+rVV10, rev-vdW-DF2, PBEsol and HSE06+D3(BJ) the spin differs between a site and its saddle. The barrier assumes that it changes freely, and a crossing of the two states elsewhere on the path could lie higher."]}, "run_times": ["r²SCAN+rVV10 scan of a sheet's lattice constant in the DFT code (3 atoms): 13 s on 8 vCPUs (AMD EPYC).", "r²SCAN+rVV10 relaxation of a clean slab (48 atoms): 111 s on 16 vCPUs (AMD EPYC).", "search for sites and paths on the learned potential PET-MAD-S v1.6.0 (49 atoms): 114 s on 8 vCPUs (AMD EPYC).", "r²SCAN+rVV10 single points that steer the search in the DFT code, 4 runs (49 atoms): 68 to 264 s each on 16 vCPUs (Intel Xeon).", "search for sites and paths on the learned potential PET-MAD-S v1.6.0, corrected to the DFT points so far, 9 runs (49 atoms): 115 to 1,204 s each on 8 vCPUs (AMD EPYC, Intel Xeon).", "r²SCAN+rVV10 points that settle a minimum, and its search for lower states, in the DFT code, 3 runs (49 atoms): 321 to 382 s each on 16 vCPUs (AMD EPYC, Intel Xeon 6975P-C).", "r²SCAN+rVV10 points that settle a saddle, and its search for lower states, in the DFT code (49 atoms): 1,259 s on 16 vCPUs (Intel Xeon 6975P-C).", "r²SCAN+rVV10 single point of a clean slab, with the search for lower states, in the DFT code (48 atoms): 105 s on 16 vCPUs (AMD EPYC).", "r²SCAN+rVV10 states of a free atom in the DFT code (1 atoms): 291 s on 8 vCPUs (AMD EPYC).", "r²SCAN+rVV10 single point of a clean slab, for its band edges, in the DFT code (48 atoms): 6 s on one H200.", "r²SCAN+rVV10 single points for the adatom's vibrations in the DFT code, 2 runs (49 atoms): 97 to 196 s each on 16 vCPUs (Intel Xeon).", "rev-vdW-DF2 scan of a sheet's lattice constant in the DFT code (3 atoms): 16 s on 8 vCPUs (AMD EPYC).", "rev-vdW-DF2 relaxation of a clean slab, 2 runs (48 atoms): 12 to 43 s each on 16 vCPUs (AMD EPYC).", "rev-vdW-DF2 single point of a clean slab, with the search for lower states, in the DFT code (48 atoms): 37 s on 16 vCPUs (AMD EPYC).", "rev-vdW-DF2 states of a free atom in the DFT code (1 atoms): 60 s on 8 vCPUs (AMD EPYC).", "rev-vdW-DF2 points that settle a minimum, and its search for lower states, in the DFT code, 4 runs (49 atoms): 111 to 328 s each on 16 vCPUs (AMD EPYC, AMD EPYC 9755, Intel Xeon).", "rev-vdW-DF2 points that settle a saddle, and its search for lower states, in the DFT code, 2 runs (49 atoms): 401 to 540 s each on 16 vCPUs (AMD EPYC, Intel Xeon 6975P-C).", "rev-vdW-DF2 single points that steer the search in the DFT code, 3 runs (49 atoms): 49 to 232 s each on 16 vCPUs (AMD EPYC, Intel Xeon).", "PBEsol scan of a sheet's lattice constant in the DFT code (3 atoms): 12 s on 8 vCPUs (AMD EPYC).", "PBEsol relaxation of a clean slab, 2 runs (48 atoms): 7 to 41 s each on 16 vCPUs (AMD EPYC).", "PBEsol single point of a clean slab, with the search for lower states, in the DFT code (48 atoms): 29 s on 16 vCPUs (AMD EPYC).", "PBEsol states of a free atom in the DFT code (1 atoms): 100 s on 8 vCPUs (AMD EPYC).", "PBEsol points that settle a minimum, and its search for lower states, in the DFT code, 3 runs (49 atoms): 83 to 337 s each on 16 vCPUs (AMD EPYC, AMD EPYC 9755).", "PBEsol points that settle a saddle, and its search for lower states, in the DFT code, 2 runs (49 atoms): 261 to 371 s each on 16 vCPUs (Intel Xeon, Intel Xeon 6975P-C).", "PBEsol single points that steer the search in the DFT code, 2 runs (49 atoms): 78 to 100 s each on 16 vCPUs (Intel Xeon, Intel Xeon 6975P-C).", "HSE06+D3(BJ) single point of a clean slab, with the search for lower states, in the DFT code (48 atoms): 26 s on one H100.", "HSE06+D3(BJ) states of a free atom in the DFT code (1 atoms): 517 s on 8 vCPUs (AMD EPYC).", "HSE06+D3(BJ) single point of a clean slab, for its band edges, in the DFT code (48 atoms): 9 s on one H100.", "HSE06+D3(BJ) single points, with the search for lower states, in the DFT code (49 atoms): 92 s on one H100."]}